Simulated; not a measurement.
{"material": "NbS", "space_group": "P-6m2 (187)", "method": "Plane-wave PAW DFT in our DFT code, on a perfect, fully ordered crystal, which may really be disordered, or stable only at another pressure or temperature. The main method, r²SCAN, relaxed it at 0 K within its space group, and searched its primitive cell for a lower electronic or magnetic state. Its Fermi surface is in r²SCAN, PBEsol, LAK (the meta-GGA of Lebeda, Aschebrock and Kümmel), HSE06 and r²SCAN with spin–orbit coupling, all from that structure and any moments, with no further search. Spin–orbit coupling is left out unless it's named. The interpolated bands were cut into sheets at a row of energies, for a thermal mean at 295 K, and Chambers's formula was summed over the electrons' semiclassical orbits on them, without magnetic breakdown. Except in any section on phonons, the scattering isn't calculated. Every state is assumed to have either the same mean free path λ or the same relaxation time, whose size then cancels from the weak-field Hall coefficient.", "definitions": "The Hall tensor R is that of E = (R B) × J, and is negative for electrons. Its mean is a third of its trace. The Hall density is 1/|eR|, from that mean, and counts the carriers only for a single round pocket. ρλ is the resistivity times an equal path, and its mean is that of the mean conductivity. The Hall mobility is the size of the mean R over the mean resistivity, so in an anisotropic metal it mixes directions. It's left out where the anisotropy is extreme, or puts it above the mobility for every choice of axes. The ballistic conductance is per area of the named plane. x lies along a, y in the plane of a and b, and z at right angles to both.", "tests": "Our tests, as shares of a Hall tensor's largest component (or of 0.5e-10 m³/C, if that is more), for assumed scattering: in the main method, finer meshes and sheets moved about 4,000 metals' tensors at 0 K by a median 0.3%, about one in 100 by over 10%, and the worst by 56%. Our own sum over the triangles stands in for the orbits where the usual sheets failed, where ρλ differs over tenfold between directions, or where the tensors at 0 and 295 K lie very far apart. In PBEsol, VASP with BoltzTraP2 repeated 131 cells of up to 8 atoms within a median 2.5% for equal paths and 5% for equal times, though a tenth were over about 20% off, and the worst 73%. The finer settings moved the mean transverse magnetoresistance at 100 T nm by a median 0.3% of itself and up to 20%, where it's over 0.001%. HSE06's k-mesh is twice as coarse as the others', and neither it nor the phonons' meshes were tested.", "lab_check": "Our Hall coefficients missed their lab check, which was fixed beforehand for equal paths. In 15 nonmagnetic compounds at room temperature, two of them silicides and none an aluminide, the main method's differed from the measured ones by a median 59%, with one sign wrong, and 5 of 14 elements' signs were wrong too. For equal times the compounds' differed by 57%, with no sign wrong. With the phonons' own scattering they differed by 39%, with no sign wrong, in the 14 that gave a value. Most of the measurements are of films or were read off figures, and three doubtful ones were left out. Other studies of three of our worst misses, which we looked for only afterwards, differ from those used by up to tenfold and lie nearer to ours, so these figures may overstate our errors up to twofold.", "series": ["The Nb–S system: Hall coefficients"], "doubts": ["Some of these results are doubtful; see the notes after them."], "with_the_phonons'_scattering": {"method": "The linearised Boltzmann equation was solved at 295 K, at each functional's own 0 K lattice and without spin–orbit coupling, with harmonic phonons and their couplings from density-functional perturbation theory. It leaves out thermal expansion, anharmonicity, defects and all other scattering. The mean free path is ρλ over the resistivity, averaged over three axes.", "by_method": {"r²SCAN": {"Hall_coefficient_1e-10_m3_C": {"field along a": -0.102, "field along c": -1.48, "mean": -0.562}, "resistivity_uohm_cm": {"along a": 23.3, "along c": 12.9, "mean": 18.4}, "mean_free_path_nm": 4.41, "Hall_mobility_cm2_V_s": 3.1, "cell_lengths_A": [3.302, 3.302, 3.312]}, "PBEsol": {"Hall_coefficient_1e-10_m3_C": {"field along a": -0.142, "field along c": -1.43, "mean": -0.57}, "resistivity_uohm_cm": {"along a": 19.9, "along c": 11.1, "mean": 15.8}, "mean_free_path_nm": 4.96, "Hall_mobility_cm2_V_s": 3.6, "cell_lengths_A": [3.266, 3.266, 3.285]}, "RPBE": {"Hall_coefficient_1e-10_m3_C": {"field along a": -0.199, "field along c": -1.49, "mean": -0.628}, "resistivity_uohm_cm": {"along a": 25.2, "along c": 14.1, "mean": 19.9}, "mean_free_path_nm": 4.03, "Hall_mobility_cm2_V_s": 3.1, "cell_lengths_A": [3.323, 3.323, 3.336]}}, "the_resistivity's_lab_check": "This method missed its lab check. At room temperature the main method differed from the measured phonon-limited resistivities of 10 compounds by a factor of 1.6 on average (7 too low). Studies of one compound can differ by 70%. It differed from 16 less certain values, most of which include defects' resistance, by a factor of 1.9 on average (15 too low)."}, "Hall_coefficient_at_295_K_for_assumed_scattering_1e-10_m3_C": {"r²SCAN": {"equal_mean_free_paths": {"field along a": -0.796, "field along c": -1.26, "mean": -0.949}, "equal_relaxation_times": {"field along a": -0.78, "field along c": -2.06, "mean": -1.21}}, "PBEsol": {"equal_mean_free_paths": {"field along a": -0.884, "field along c": -1.26, "mean": -1.01}, "equal_relaxation_times": {"field along a": -0.952, "field along c": -2.03, "mean": -1.31}}, "LAK": {"equal_mean_free_paths": {"field along a": -0.854, "field along c": -1.27, "mean": -0.992}, "equal_relaxation_times": {"field along a": -0.784, "field along c": -2.02, "mean": -1.19}}, "HSE06": {"equal_mean_free_paths": {"field along a": -0.95, "field along c": -1.27, "mean": -1.06}, "equal_relaxation_times": {"field along a": -0.834, "field along c": -1.94, "mean": -1.2}}, "r²SCAN with spin–orbit coupling": {"equal_mean_free_paths": {"field along a": -0.796, "field along c": -1.25, "mean": -0.949}, "equal_relaxation_times": {"field along a": -0.781, "field along c": -2.06, "mean": -1.21}}}, "its_mean_for_equal_paths": {"sign": "All 5 methods with a value have it negative, though they share that assumption.", "range_across_methods_1e-10_m3_C": 0.111, "as_percent_of_their_mean_size": 11.0}, "from_that_mean": {"r²SCAN": {"sign": "as of electrons", "Hall_density_1e22_per_cm3": 6.58, "Hall_density_per_atom": 1.03, "Hall_mobility_for_each_nm_of_path_cm2_V_s": 1.15}, "PBEsol": {"sign": "as of electrons", "Hall_density_1e22_per_cm3": 6.18, "Hall_density_per_atom": 0.966, "Hall_mobility_for_each_nm_of_path_cm2_V_s": 1.25}, "LAK": {"sign": "as of electrons", "Hall_density_1e22_per_cm3": 6.29, "Hall_density_per_atom": 0.984, "Hall_mobility_for_each_nm_of_path_cm2_V_s": 1.21}, "HSE06": {"sign": "as of electrons", "Hall_density_1e22_per_cm3": 5.9, "Hall_density_per_atom": 0.922, "Hall_mobility_for_each_nm_of_path_cm2_V_s": 1.31}, "r²SCAN with spin–orbit coupling": {"sign": "as of electrons", "Hall_density_1e22_per_cm3": 6.58, "Hall_density_per_atom": 1.03, "Hall_mobility_for_each_nm_of_path_cm2_V_s": 1.15}}, "by_band_in_r²SCAN_for_equal_paths": {"about": "The bands near the Fermi level, upwards in energy, but for those with next to no part. Two that a screw axis sticks together on a face of the zone count as one.", "bands": [{"percent_of_the_conductivity": 80.7, "part_of_the_mean_Hall_coefficient_1e-10_m3_C": 0.295}, {"percent_of_the_conductivity": 19.3, "part_of_the_mean_Hall_coefficient_1e-10_m3_C": -1.24}]}, "magnetoresistance": {"about": "The rise of the resistivity in a field, in % and to no finer than 0.001, for equal paths. It depends only on the field times the path. A mean is over fields and currents along x, y and z. These values have no lab check.", "transverse_mean": {"r²SCAN": {"100 T nm": 0.39, "1000 T nm": 18.0}, "PBEsol": {"100 T nm": 0.4, "1000 T nm": 18.0}, "LAK": {"100 T nm": 0.38, "1000 T nm": 17.0}, "HSE06": {"100 T nm": 0.38, "1000 T nm": 17.0}, "r²SCAN with spin–orbit coupling": {"100 T nm": 0.39, "1000 T nm": 18.0}}, "longitudinal_mean": {"r²SCAN": {"100 T nm": 0.21, "1000 T nm": 11.0}, "PBEsol": {"100 T nm": 0.21, "1000 T nm": 11.0}, "LAK": {"100 T nm": 0.21, "1000 T nm": 11.0}, "HSE06": {"100 T nm": 0.21, "1000 T nm": 11.0}, "r²SCAN with spin–orbit coupling": {"100 T nm": 0.21, "1000 T nm": 11.0}}, "in_r²SCAN_at_100_T_nm": {"field along x": {"current along x": 0.25, "current along y": 0.47, "current along z": 0.36}, "field along y": {"current along x": 0.47, "current along y": 0.25, "current along z": 0.36}, "field along z": {"current along x": 0.33, "current along y": 0.33, "current along z": 0.13}}}, "Fermi_surface": {"r²SCAN": {"rho_lambda_1e-16_ohm_m2": {"along a": 9.73, "along c": 6.31, "mean": 8.24}, "mean_speed_1e5_m_s": 6.22, "ballistic_conductance_1e15_S_m2": {"(0001)": 1.07, "(10-10)": 0.813, "(11-20)": 0.817, "(10-11)": 0.941}}, "PBEsol": {"rho_lambda_1e-16_ohm_m2": {"along a": 9.53, "along c": 6.18, "mean": 8.07}, "mean_speed_1e5_m_s": 6.07, "ballistic_conductance_1e15_S_m2": {"(0001)": 1.1, "(10-10)": 0.83, "(11-20)": 0.835, "(10-11)": 0.959}}, "LAK": {"rho_lambda_1e-16_ohm_m2": {"along a": 9.59, "along c": 6.33, "mean": 8.19}, "mean_speed_1e5_m_s": 6.21, "ballistic_conductance_1e15_S_m2": {"(0001)": 1.07, "(10-10)": 0.822, "(11-20)": 0.826, "(10-11)": 0.945}}, "HSE06": {"rho_lambda_1e-16_ohm_m2": {"along a": 9.39, "along c": 6.36, "mean": 8.1}, "mean_speed_1e5_m_s": 7.1, "ballistic_conductance_1e15_S_m2": {"(0001)": 1.07, "(10-10)": 0.836, "(11-20)": 0.84, "(10-11)": 0.953}}, "r²SCAN with spin–orbit coupling": {"rho_lambda_1e-16_ohm_m2": {"along a": 9.74, "along c": 6.31, "mean": 8.25}, "mean_speed_1e5_m_s": 6.21, "ballistic_conductance_1e15_S_m2": {"(0001)": 1.07, "(10-10)": 0.812, "(11-20)": 0.815, "(10-11)": 0.94}}}, "at_0_K": {"Hall_coefficient_1e-10_m3_C": {"r²SCAN": {"equal_mean_free_paths": {"field along a": -0.803, "field along c": -1.25, "mean": -0.952}, "equal_relaxation_times": {"field along a": -0.773, "field along c": -2.04, "mean": -1.2}}}, "largest_change_of_a_component_with_finer_meshes_and_sheets_in_r²SCAN": {"equal_mean_free_paths": {"1e-10_m3_C": 0.001, "percent_of_the_largest_component": 0.0}, "equal_relaxation_times": {"1e-10_m3_C": 0.002, "percent_of_the_largest_component": 0.1}}}, "copper_calculated_likewise": {"Hall_coefficient_at_295_K_1e-10_m3_C": {"with_the_phonons'_scattering": {"r²SCAN": -0.399, "PBEsol": -0.389, "RPBE": -0.477}, "equal_mean_free_paths": {"r²SCAN": -0.357, "PBEsol": -0.358, "LAK": -0.35, "HSE06": -0.375}, "equal_relaxation_times": {"r²SCAN": -0.452, "PBEsol": -0.453, "LAK": -0.444, "HSE06": -0.472}}, "transverse_magnetoresistance_at_100_T_nm_percent": {"r²SCAN": 0.027, "PBEsol": 0.027, "LAK": 0.027, "HSE06": 0.028}}, "structure_in_r²SCAN": {"conventional_cell": {"lengths_A": [3.3018, 3.3018, 3.3121], "angles_deg": [90.0, 90.0, 120.0]}, "primitive_vectors_A": [[3.3018, 0.0, 0.0], [-1.6509, 2.8594, 0.0], [0.0, 0.0, 3.3121]], "fractional_sites": [["Nb", 0.0, 0.0, 0.0], ["S", 0.3333, 0.6667, 0.5]]}, "notes_on_the_results": {"doubts": ["In HSE06 the program warned of a possible lower state, with a gap or unpaired spins, though true metals can get that warning too. None was searched for."]}, "run_times": ["r²SCAN relaxation of the crystal, with a search for lower electronic states, in our DFT code (2 atoms): 38 s on 32 vCPUs (AMD EPYC 9755).", "r²SCAN Fermi sheets at 295 K, with their orbits in a magnetic field, in our DFT code (2 atoms): 50 s on 16 vCPUs (Intel Xeon).", "r²SCAN Fermi sheets at 0 K, with their orbits in a magnetic field, in our DFT code, 2 runs (2 atoms): 9 to 16 s each on 16 vCPUs (Intel Xeon).", "PBEsol Fermi sheets at 295 K, with their orbits in a magnetic field, in our DFT code (2 atoms): 35 s on 16 vCPUs (Intel Xeon).", "LAK Fermi sheets at 295 K, with their orbits in a magnetic field, in our DFT code (2 atoms): 25 s on 16 vCPUs (AMD EPYC).", "HSE06 Fermi sheets at 295 K, with their orbits in a magnetic field, in our DFT code (2 atoms): 45 s on 16 vCPUs (AMD EPYC).", "r²SCAN with spin–orbit coupling Fermi sheets at 295 K, with their orbits in a magnetic field, in our DFT code (2 atoms): 55 s on 16 vCPUs (Intel Xeon).", "r²SCAN phonons and their Hall coefficient, in our DFT code (2 atoms): 162 s on 32 vCPUs (AMD EPYC).", "PBEsol relaxation of the crystal, with a search for lower electronic states, in our DFT code (2 atoms): 20 s on 32 vCPUs (AMD EPYC).", "PBEsol phonons and their Hall coefficient, in our DFT code (2 atoms): 273 s on 32 vCPUs (AMD EPYC).", "RPBE relaxation of the crystal, with a search for lower electronic states, in our DFT code (2 atoms): 23 s on 32 vCPUs (AMD EPYC 9755).", "RPBE phonons and their Hall coefficient, in our DFT code (2 atoms): 170 s on 32 vCPUs (AMD EPYC)."]}